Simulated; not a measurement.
{"formula": "CsGaCr2O8", "space_group": "C2/m", "property": "spin–orbit splittings at the band edges", "method": {"name": "r²SCAN with spin–orbit coupling", "program": "dft", "known_error": "In our tests on 11 semiconductors with no atom heavier than tellurium, r²SCAN's split-off energies were typically 5% under the measured ones (in Carrier and Wei, arXiv:cond-mat/0403409), while its gaps are usually too narrow, and its spin splittings have had only one test against measurement (Sakano et al., arXiv:1205.3005)."}, "notes": ["The bands, and so the gap, were made self-consistent with spin–orbit coupling, with no atom moved.", "The crystal has an inversion, which with time reversal keeps every level twofold, so no band's spins are split.", "Coordinates of k are in the reciprocal axes of the conventional cell.", "The remaining notes are on the crystal's structure and ground state.", "In a chromate or an alkali metal's vanadate, the gap in r²SCAN can be too wide, as four were by 15 to 23% in our tests."], "structure": {"cell": {"a": 8.659, "b": 5.453, "c": 8.467, "beta": 96.25}, "sites": [["Cs", "2a", 0, 0, 0], ["Ga", "2c", 0, 0, 0.5], ["Cr", "4i", 0.3773, 0, 0.6847], ["O", "4i", 0.2264, 0, 0.5512], ["O", "4i", 0.3272, 0, 0.8611], ["O", "8j", 0.017, 0.2498, 0.3368]], "relaxed_in": "r²SCAN", "starting_structure": "a guess, made by putting other elements into a known structure and scaling its cell"}, "values": {"r²SCAN_gap_without_the_coupling_eV": 2.69, "r²SCAN_gap_with_the_coupling_eV": 2.69, "valence_top_at": "zone-boundary point k = (0, 0, 0.5)", "conduction_bottom_at": "near k = (0, 0.67, 0)", "valence_spin_splitting_meV": 0, "valence_spin_splitting_coefficient_α_eV_Å": 0, "conduction_spin_splitting_meV": 0, "conduction_spin_splitting_coefficient_α_eV_Å": 0}, "ground_state": {"method": "r²SCAN", "program": "dft", "energy_above_hull_meV_per_atom": 0, "magnetic_order": "none"}, "notes_on_the_results": {"notes": ["Without the coupling, neither edge is a threefold level that lies clear of the other bands, so no split-off energy is given."]}, "run_times": {"this_property": ["r²SCAN+SOC single point with band energies (12 atoms, 50 k-points, with a search for the band edges over many further k-points): 10 s on 16 vCPUs (AMD EPYC)."]}}